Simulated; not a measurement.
{"formula": "SrTe", "space_group": "Fm-3m", "property": "the elastic constants, and the bulk, shear and Young's moduli", "method": {"name": "small strains, starting from the crystal as relaxed in LDA", "program": "our DFT code", "run_in": "LDA", "as_run": ["Our DFT code strained the relaxed crystal, in LDA."], "in_general": "The cell is strained slightly along each independent direction, its atoms are relaxed, and the elastic constants are read from the stresses, in the ground state's own method and magnetic order. The moduli are Hill's means for a dense polycrystal at 0 K. They say how a perfect crystal gives at first, and nothing of when it yields or breaks. Our DFT code, VASP or ABINIT gives the forces and stresses, and our own scripts fit the constants to them. Outside our DFT code they also relax the atoms, and they correct VASP's stress for its cutoff."}, "notes": ["Our DFT code strained the relaxed crystal, in LDA."], "structure": {"cell": {"a": 6.528}, "sites": [["Sr", "4a", 0, 0, 0], ["Te", "4b", 0.5, 0.5, 0.5]], "relaxed_in": "LDA", "starting_structure": "a calculated one from the Materials Project"}, "values": {"bulk_modulus_in_GPa": 39, "shear_modulus_in_GPa": 24, "Young's_modulus_in_GPa": 59}, "notes_on_the_results": {"notes": ["Elastic constants in GPa (atoms relaxed under strains of about 1%): C₁₁ = 96.4, C₁₂ = 10.6, C₄₄ = 15.6.", "A polycrystal, by Hill's mean: bulk modulus 39.2 GPa, shear modulus 23.7 GPa, Young's modulus 59.1 GPa, Poisson's ratio 0.25."]}, "run_times": {"this_calculation": ["Our DFT code, LDA relaxation in a fixed cell for the elastic constants, 2 runs (2 atoms, 7×7×7 k-mesh, 1 step): 2 to 3 s each on 4 vCPUs (Intel Xeon)."]}}